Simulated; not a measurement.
{"formula": "YOCl", "space_group": "R-3m", "property": "electric field gradients and quadrupole couplings", "method": {"name": "r²SCAN+rVV10", "program": "dft", "known_error": "In our tests on 74 crystals, 83 quadrupole couplings of various elements lay typically 10% from the measured ones, and within 25% four times in five, though small ones can be far off."}, "notes": ["The gradients are for atoms at rest. Vzz is the tensor's principal value of largest size. A coupling is the size of eQVzz/h, for the isotope's tabulated quadrupole moment Q (Stone, IAEA, INDC(NDS)-0833, 2021).", "The remaining notes are on the crystal's structure and ground state.", "The gap in r²SCAN+rVV10 is typically 20 to 30% too narrow, by our tests."], "values": {"sites": {"Y": {"Vzz_1e21_V_per_m2": 1.74, "asymmetry": 0.0}, "O": {"Vzz_1e21_V_per_m2": -1.51, "asymmetry": 0.0, "isotope": "17O", "quadrupole_coupling_size_MHz": 0.937, "highest_NQR_line_MHz": 0.281}, "Cl": {"Vzz_1e21_V_per_m2": 0.71, "asymmetry": 0.0, "Vzz_axis": "along c", "isotope": "35Cl", "quadrupole_coupling_size_MHz": 1.4, "highest_NQR_line_MHz": 0.7}}}, "structure": {"cell": {"a": 3.782, "c": 27.903}, "sites": [["Y", "6c", 0, 0, 0.2178], ["O", "6c", 0, 0, 0.1364], ["Cl", "6c", 0, 0, 0.387]], "relaxed_in": "r²SCAN+rVV10", "starting_structure": "a calculated one from the Materials Project"}, "ground_state": {"method": "r²SCAN+rVV10", "program": "dft", "energy_above_hull_meV_per_atom": 0, "magnetic_order": "none"}, "notes_on_the_results": {"notes": ["By Löwdin's projections, Cl's p orbital along the axis of Vzz holds 1.82 electrons, and the two across it 1.82 each on average. These counts move charge from anions to cations, so they compare only between sites with like neighbours, and to about 0.03 electron. In our tests an imbalance of under 0.2 electron followed the gradient poorly."]}, "run_times": {"this_property": ["r²SCAN+rVV10 single point with electric field gradients (6 atoms, 432 k-points): 6 s on 4 vCPUs (AMD EPYC).", "r²SCAN+rVV10 single point (6 atoms, 432 k-points): 7 s on 4 vCPUs (AMD EPYC).", "Together these used 52 vCPU-seconds."]}}